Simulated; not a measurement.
{"formula": "Au6ZnSn", "space_group": "C2/m", "property": "Bader charges", "method": {"name": "r²SCAN, with Bader's analysis of the density", "program": "our DFT code", "known_error": "In our tests on over 100 crystals, our DFT code's and VASP's mean charges of an element differed by 0.01 e in the median, and by about 0.3 e at most, in perchlorates, where our DFT code's match a calculation with all the electrons."}, "notes": ["Sites are numbered by element in the order of the structure's list, and are given only where an element's atoms differ by 0.05 e or more.", "A Bader charge is not an oxidation state: in a salt it's usually smaller, and in an alloy it also counts how the atoms share the space.", "Our own script averages the atoms' charges, and gives any maximum of the density on a bond between two like atoms of a non-metal or metalloid to those atoms.", "Electrons between the atoms, as in an electride, count as an atom's unless the density has a maximum there.", "The values leave out spin–orbit coupling."], "values": {"mean_charges_e": {"Au": -0.26, "Zn": 0.67, "Sn": 0.87}, "charges_of_unlike_sites_e": {"Au1": -0.17, "Au2": -0.3}, "mean_basin_volumes_Å3": {"Au": 19.6, "Zn": 12.0, "Sn": 17.4}}, "structure": {"cell": {"a": 7.378, "b": 7.099, "c": 6.59, "beta": 121.7}, "sites": [["Au", "4i", 0.2782, 0, 0.4737], ["Au", "8j", 0.1053, 0.2183, 0.7517], ["Zn", "2a", 0, 0, 0], ["Sn", "2b", 0, 0.5, 0]], "relaxed_in": "r²SCAN", "starting_structure": "a calculated one from the Alexandria database"}, "ground_state": {"method": "r²SCAN", "program": "our DFT code", "energy_above_hull_meV_per_atom": 62, "magnetic_order": "none"}, "run_times": {"this_property": ["Our DFT code, r²SCAN single point with Bader charges (8 atoms, 600 k-points): 15 s on 16 vCPUs (AMD EPYC)."]}}